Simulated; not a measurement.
{"property": "capture of carriers at a defect's level", "host": "α-Al₂O₃", "formula": "Al2O3", "space_group": "R-3c", "defect": "N on a site of O next to Zn on a site of Al", "symbol": "N_O–Zn_Al", "level": "(+2/+1)", "method": "Every value is calculated by DFT, and not measured, in our plane-wave PAW DFT code. Each is under its method's name: the screened hybrid HSE06; DD-r²SCAN, which is r²SCAN with a share of 1/ε∞ = 0.322 of unscreened exact exchange; the middle-range hybrid HISS; or plain r²SCAN, whose gap is too narrow. The cell has 190 sites, on r²SCAN's lattice, with one mean-value k-point and smooth cutoffs centred on 510 eV (HSE06 and HISS) and 540 eV (DD-r²SCAN and r²SCAN). Each charge's start came from a search of many sites, shapes and spins in r²SCAN and HSE06, on an earlier build. HSE06 relaxed those starts. To find two states that a downhill path joins, one charge's structure is then given the other charge and relaxed. Each method relaxed both states at those spins, and followed each along the line through the minima, with closed shells kept unpolarised. Lower electronic states were searched for at both minima's structures, and not at the other points. The points take a looser SCF tolerance than the default, which moved a test's energy by under 0.2 meV. Where the carrier leaves its orbital on the defect, the difference of the two curves is extended as a straight line. Levels have Kumagai and Oba's correction (Phys. Rev. B 89, 195205), and count from that method's own band edges. The ions beyond the cell are added, as a second vibration that a point charge displaces, to the relaxation energies, Huang–Rhys factors, light, barriers and cross-sections. Cross-sections follow Alkauskas, Yan and Van de Walle (Phys. Rev. B 90, 075202), on each method's anharmonic curves. All take HSE06's electron–phonon coupling with the bands within 26 meV of the edge, uncorrected for the cell's charge, and a point charge's Sommerfeld factor at HSE06's harmonic mean mass. That analysis is by our own code. There is no spin–orbit coupling, dispersion term, vibrational entropy or narrowing of the gap by vibrations.", "lab_check": {"result": "This kind missed most of the marks that were set before it was compared with measurements. Only its levels passed. The figures are HSE06's, mostly for Si, Ge and GaN, and no gate oxide or silicon nitride was checked.", "levels": "Passed in HSE06 and DD-r²SCAN, and missed in the other two. 55 of 57 were found, and missed by 0.13 eV on average (10% of the gap), and by up to 0.67. DD-r²SCAN's missed by 0.13, HISS's by 0.18 and r²SCAN's by 0.28. Differences within a host missed by 0.14 eV, which is 90% of their mean size, though those over 0.2 eV had the right sign in 93% of pairs. The only three in oxides (Ga₂O₃ and ZnO) were all about 0.4 eV too shallow (34 to 71% of their depth). HSE06's gaps of GaN and AlN are 8% too narrow, and the other hybrids' 5 to 16% too wide. Oxides' gaps may be further off.", "relaxation_energies": "Missed. 20 were too large by 0.17 eV on average (53% of the measured mean), as an offset and not a factor, and the other hybrids' were larger still. In GaN about 0.07 eV of that comes from how the measured ones are defined. Changes within a host were good to 28%, and those over 0.1 eV had the right sign in 96% of pairs. Ten phonon energies were 37% too low, largely as they leave out the ions beyond the cell.", "light": "Missed. All 16 energies were too low, by 0.45 eV on average (17%; DD-r²SCAN's missed by 12% and HISS's by 11%) and by up to 1.3 in ZnO, though changes over 0.2 eV within a host all had the right sign. Ten widths in GaN were within 11% on average, but their order was unreliable.", "cross_sections": "Missed badly. 30 of 44 got a value. The 16 that release under three times their relaxation energy were off by a median factor of 10, and by up to 10⁵. The other 14 were off by a median factor of about 6,000, and by up to 10¹⁰ or more, nearly all too low, as were all 7 at attractive centres.", "barriers": "Missed. The cross-sections' own had a value for only 11, which missed by 0.02 eV on average, or as much as their size. Of the 16 classical barriers on the curves, 8 were under 0.1 eV, and the rest were 0.12 to 2.3 eV. So a high barrier or a small cross-section here doesn't show that the real capture is slow."}, "known_error": "A random sample, of 69 levels of 25 defects, was repeated in HSE06 in a cell about twice as large, at one k-point. In gaps over 2 eV the levels moved by 0.3% of the gap on average, the relaxation energies by 1.5% of their mean and the barriers by 5% of theirs. In narrower gaps those were 1.3%, 7% and 27%, the last mostly in a few cases. Cross-sections typically moved under twofold, but at worst by over 10⁵ (in Ge). By the later, fuller set of those repeats, about one in nine distances between the minima, and one in seven Huang–Rhys factors, moved by 10% or more. Searching 26 crossings in all coordinates changed their barriers by about 20% of their mean, and lowered 5 by over 0.1 eV. In a small cell, VASP's HSE06 repeated 172 sums of the two relaxation energies to 0.3% of their mean in the wider gaps, and to 0.5% in the narrower. In one more it ended in another electronic state, and was 55% higher. A barrier that rests on an extended curve is rough. Searching 61 defects again, with three times the random moves, found a lower state at 7 of their 183 stable charges (4%).", "definitions": "Q is the mass-weighted distance along the straight line from the higher charge's minimum (x = 0) to the lower's (x = 1). A charge's relaxation energy is its energy at the other's structure above its own minimum. Its phonon energy is from the cell's curvature along Q about that minimum, and its Huang–Rhys factor counts the phonons in its relaxation. A barrier on the curves is the least classical energy at which the two states meet, with the carrier at its band's edge. Tunnelling or a crossing off the line can make a real activation energy far lower, and a repulsive centre's field adds to it. Marcus's is (released − λ)²/4λ, for the mean relaxation energy λ, where the two are within twofold. A capture is inverted if it releases more than the final charge's relaxation energy. Light's energies are vertical ones, between the level and that band's edge. They're given where they lie in the gap and both charges keep the carrier on the defect, and don't show that it glows. A width is at half height, for a Gaussian. It takes one vibration along the line for all those in the cell, and so is narrower than they would give wherever soft and stiff ones both take part. A cross-section is for direct capture by many phonons alone, into one final structure, and is the coefficient over √(3kT/m), with the density-of-states mass. It leaves out capture through excited or hydrogen-like states, other vibrations, Auger capture and light, so a real one can be far larger. The carrier is taken to be in its band, though many oxides trap holes by themselves. A host's atom between the sites, with an empty site beside it, has sometimes just swung aside by about 1 Å, with its bonds whole. A small v is a vacancy.", "notes_with_values_in_HSE06_unless_they_name_another_method": ["Some of these results are doubtful; see the notes after them."], "band_gap_eV": {"HSE06": 8.11, "DD-r²SCAN": 10.15, "HISS": 9.45, "r²SCAN": 7.15}, "level_above_valence_band_eV": {"HSE06": 2.52, "DD-r²SCAN": 3.41, "HISS": 3.13, "r²SCAN": 1.47}, "distance_between_the_minima_u½Å": {"HSE06": 3.59, "DD-r²SCAN": 3.59, "HISS": 3.66, "r²SCAN": 3.6}, "longest_move_of_an_atom_Å": {"HSE06": 0.63, "DD-r²SCAN": 0.63, "HISS": 0.64, "r²SCAN": 0.65}, "part_of_each_relaxation_energy_from_ions_beyond_the_cell_eV": 0.39, "states": [{"charge": 2, "net_spin_μB": 0, "structure_in_HSE06": "One N lies between the sites, with 2 O at 1.46 Å and 2 Al at 1.91 to 1.92 Å. One Zn lies on a 6-fold site of Al, with 5 O at 1.91 to 2.13 Å. A 4-fold site of O is empty, 1.46 Å from the N and 1.92 Å from the Zn. Those two atoms are 2.94 Å apart.", "relaxation_energy_eV": {"HSE06": 2.54, "DD-r²SCAN": 2.87, "HISS": 2.97, "r²SCAN": 1.91}, "phonon_energy_meV": {"HSE06": 63, "DD-r²SCAN": 66, "HISS": 68, "r²SCAN": 58}, "Huang_Rhys_factor": {"HSE06": 38.0, "DD-r²SCAN": 41.0, "HISS": 41.0, "r²SCAN": 30.0}}, {"charge": 1, "net_spin_μB": 1, "structure_in_HSE06": "One N lies between the sites, with 1 O at 1.42 Å, 2 Al at 1.85 to 1.89 Å and 1 Zn at 2.25 Å. One Zn lies on a 6-fold site of Al, with 5 O at 1.93 to 2.20 Å and 1 N at 2.25 Å. A 4-fold site of O is empty, 1.18 Å from the N and 1.83 Å from the Zn. Those two atoms are 2.25 Å apart. Of the host's other atoms, these have drawn apart: Al–O from 1.97 to 2.60 Å.", "relaxation_energy_eV": {"HSE06": 3.54, "DD-r²SCAN": 3.87, "HISS": 3.9, "r²SCAN": 3.43}, "phonon_energy_meV": {"HSE06": 48, "DD-r²SCAN": 50, "HISS": 50, "r²SCAN": 46}, "Huang_Rhys_factor": {"HSE06": 70.0, "DD-r²SCAN": 73.0, "HISS": 74.0, "r²SCAN": 70.0}}], "electron_capture": {"reaction": "N_O–Zn_Al(+2) + e⁻ → N_O–Zn_Al(+1)", "centre": "attractive", "energy_released_eV": {"HSE06": 5.59, "DD-r²SCAN": 6.74, "HISS": 6.32, "r²SCAN": 5.68}, "barrier_rests_on_an_extended_curve_in": "DD-r²SCAN and HISS", "barrier_on_the_curves_eV": {"HSE06": "not found, as the level stops moving", "DD-r²SCAN": "0.5 to 0.8, by where the extension begins", "HISS": "0.3 to 0.5, by where the extension begins", "r²SCAN": "not found, as the level stops moving"}, "Marcus's_barrier_eV": {"HSE06": 0.54, "DD-r²SCAN": 0.85, "HISS": 0.61, "r²SCAN": 0.85}, "emitted_light_eV": {"HSE06": 2.06, "DD-r²SCAN": 2.87, "HISS": 2.42, "r²SCAN": 2.25}, "its_width_at_0_K_eV": {"HSE06": 0.57, "r²SCAN": 0.63}, "absorbed_light_that_frees_the_carrier_eV": {"DD-r²SCAN": 9.61, "HISS": 9.29}, "no_cross_section": "The curves give none."}, "hole_capture": {"reaction": "N_O–Zn_Al(+1) + h⁺ → N_O–Zn_Al(+2)", "centre": "repulsive", "energy_released_eV": {"HSE06": 2.52, "DD-r²SCAN": 3.41, "HISS": 3.13, "r²SCAN": 1.47}, "barrier_on_the_curves_eV": {"HSE06": 0.0, "DD-r²SCAN": 0.08, "HISS": 0.01, "r²SCAN": 0.07}, "Marcus's_barrier_eV": {"HSE06": 0.02, "DD-r²SCAN": 0.0, "HISS": 0.01, "r²SCAN": 0.13}, "emitted_light_eV": {"DD-r²SCAN": 0.54, "HISS": 0.16}, "absorbed_light_that_frees_the_carrier_eV": {"HSE06": 6.06, "DD-r²SCAN": 7.28, "HISS": 7.02, "r²SCAN": 4.9}, "direct_multiphonon_cross_section_at_300_K_cm²": {"HSE06": 1.6e-17, "DD-r²SCAN": 2.7e-18, "HISS": 1.3e-17, "r²SCAN": 3.1e-18}, "its_range_among_the_hybrids_in_decades": 0.8, "in_HSE06": {"coupling_eV_per_u½Å": 0.018, "coupling_taken_at": "N_O–Zn_Al(+2)", "Sommerfeld_factor_at_300_K": 0.0013, "coefficient_at_300_K_cm³_per_s": 1.3e-10, "cross_section_cm²": {"150 K": 2.2e-18, "450 K": 3.6e-17}, "its_activation_energy_near_300_K_eV": 0.06}}, "agreement_between_methods": {"the_level_lies": {"in the gap's lower half": "HSE06, DD-r²SCAN, HISS and r²SCAN"}, "the_electron's_capture_is": {"inverted": "HSE06, DD-r²SCAN, HISS and r²SCAN"}, "the_hole's_capture_is": {"not inverted": "HSE06 and r²SCAN", "inverted": "DD-r²SCAN and HISS"}, "range_of_λ_among_the_hybrids_as_percent_of_its_mean": 12}, "atoms_in_HSE06": {"orbital_that_takes_the_carrier": "By Löwdin's projections at x = 0.5 and one k-point, which can make like atoms differ, it has 48% on N1 (mostly p), 31% on O2 (mostly p) and 7% on O1 (mostly p), and 0% on the half of the atoms that is furthest from the defect.", "bonds_and_near_distances_that_change_most_Å_from_+2_to_+1": ["O2–N1 1.464 → 2.188", "N1–Zn1 2.935 → 2.250", "Al1–O2 2.414 → 2.035", "O2–Al4 1.979 → 1.823", "O1–Al1 2.383 → 2.249", "Al1–O8 1.735 → 1.857"], "columns": "atom | place at x = 0, in Å from the defect's middle | move to x = 1, in Å | moments at x = 0 and 1, in μB | Bader charges likewise", "nearest_atoms": ["N1 | 0.24 1.36 0.25 | 0.20 -0.58 -0.15 | 0.00 0.54 | -0.53 -0.83", "Zn1 | 0.27 -1.47 -0.52 | 0.00 0.09 0.04 | 0.00 0.05 | 1.36 1.37", "O1 | 1.69 1.47 0.31 | 0.07 -0.22 -0.02 | 0.00 0.10 | -1.06 -1.06", "O2 | -0.42 2.67 0.24 | -0.16 0.03 0.17 | 0.00 0.18 | -1.07 -1.57", "O3 | 1.99 -1.47 0.31 | 0.03 -0.04 0.01 | 0.00 0.03 | -1.61 -1.62", "Al1 | 0.20 1.35 2.17 | -0.05 0.10 -0.32 | 0.00 0.02 | 2.56 2.57", "O4 | -0.78 -2.84 0.31 | 0.01 0.02 0.00 | 0.00 0.00 | -1.62 -1.63", "Al2 | 0.23 1.34 -1.67 | -0.01 0.00 0.02 | 0.00 0.01 | 2.56 2.56", "O5 | 1.02 -2.70 -1.99 | -0.01 0.01 0.01 | 0.00 0.00 | -1.66 -1.67", "O6 | -1.26 -1.35 -1.91 | 0.00 0.01 0.00 | 0.00 0.01 | -1.65 -1.65", "O7 | 1.03 -0.13 -2.00 | 0.00 0.02 -0.12 | 0.00 0.02 | -1.67 -1.67", "Al3 | -2.40 -0.04 1.25 | 0.00 0.01 0.01 | 0.00 0.00 | 2.57 2.57", "O8 | 1.15 -0.07 2.46 | -0.01 0.08 0.02 | 0.00 0.00 | -1.73 -1.72", "Al4 | -2.20 2.74 -0.62 | 0.06 0.01 0.09 | 0.00 0.01 | 2.59 2.59"]}, "curves_in_HSE06": {"columns": "x | Q in u½Å | the cell's energy in eV above its own minimum, of N_O–Zn_Al(+2) | of N_O–Zn_Al(+1). Brackets mark a point that the curve leaves out, as one charge's electrons are changing their state there or before it, and a dash one that wasn't obtained.", "points": ["-0.50 | -1.78 | 2.659 | 6.368", "-0.39 | -1.41 | 1.451 | 5.091", "-0.28 | -1.01 | 0.640 | 4.191", "-0.18 | -0.65 | 0.232 | 3.682", "0.00 | 0.00 | 0.000 | 3.142", "0.17 | 0.60 | 0.132 | 2.579", "0.33 | 1.20 | 0.441 | 1.702", "0.50 | 1.79 | 0.840 | 0.927", "0.67 | 2.39 | 1.275 | 0.398", "0.83 | 2.99 | 1.714 | 0.097", "1.00 | 3.59 | 2.142 | 0.000", "1.20 | 4.30 | 2.663 | 0.138", "1.41 | 5.08 | 3.328 | 0.614", "1.62 | 5.80 | 4.193 | 1.441", "1.80 | 6.47 | (5.387) | 2.671"]}, "host_crystal": {"primitive_cell_Å": ["-4.7596 0.0000 0.0000", "2.3798 -4.1219 0.0000", "-2.3798 1.3740 4.3321"], "supercell_matrix": [[-2, -3, -1], [0, 2, -1], [3, 0, -1]], "nearest_image_Å": 12.7, "means_over_directions_in_r²SCAN": {"optical_permittivity": 3.1, "static_permittivity": 10.1, "mean_longitudinal_optical_phonon_meV": 108}, "masses_of_one_band_and_valley_in_HSE06": {"electron": {"density_of_states": 0.38, "harmonic_mean": 0.38}, "hole": {"density_of_states": 2.1, "harmonic_mean": 0.9}}}, "notes_on_the_results": {"notes_with_values_in_HSE06_unless_they_name_another_method": ["In N_O–Zn_Al(+2), N has left its site.", "The search for starts, in HSE06 or r²SCAN, met a state a little under its own lowest N_O–Zn_Al(+2), at this charge or another, in which the host had rearranged further or another defect had formed. That state wasn't taken as a start.", "This N_O–Zn_Al(+1) lies 0.74 eV above the lowest that was found at that charge, and so is metastable. The level between the two charges' lowest states is at 1.79 eV from the valence band's edge.", "In N_O–Zn_Al(+1), N has left its site.", "N_O–Zn_Al(+1) is never the lowest charge (a negative U), by at least 0.12 eV: +2 and 0 are equal at 1.67 eV from the valence band's edge.", "In HSE06 and r²SCAN the level stops moving along the line before it reaches the conduction band. An excited state, which an extended curve may follow, or other motions could still take it there, so this doesn't show that electrons are captured slowly.", "In HSE06 and r²SCAN the carrier moves to other atoms on the way to the conduction band, and the curves follow it. Its first orbital might still reach the band.", "In HSE06, DD-r²SCAN, HISS and r²SCAN an atom moves by over 0.6 Å, so one straight vibration describes the change only roughly.", "In DD-r²SCAN and HISS the carrier changes its orbital on the defect between the minima. The curves keep to one orbital, so barriers beyond that change are less sure."]}, "run_times": ["HSE06 relaxation and search for lower electronic states in our DFT code, 4 runs (190 atoms): 19 to 163 s each on one H100.", "HSE06 in our DFT code: both charges' relaxations, the points of both curves, and the searches for lower electronic states (190 atoms): 169 s on one H100.", "HSE06 relaxation of the perfect supercell, and band edges in the primitive cell, in our DFT code (190 atoms): 22 s on one H200.", "HSE06 electron–phonon couplings with the band edges in our DFT code (190 atoms): 102 s on one H100.", "DD-r²SCAN in our DFT code: both charges' relaxations, the points of both curves, and the searches for lower electronic states (190 atoms): 243 s on one H100.", "DD-r²SCAN relaxation of the perfect supercell, and band edges in the primitive cell, in our DFT code (190 atoms): 14 s on one H200.", "HISS in our DFT code: both charges' relaxations, the points of both curves, and the searches for lower electronic states (190 atoms): 272 s on one H100.", "HISS relaxation of the perfect supercell, and band edges in the primitive cell, in our DFT code (190 atoms): 28 s on one H200.", "r²SCAN in our DFT code: both charges' relaxations, the points of both curves, and the searches for lower electronic states (190 atoms): 1,162 s on 32 vCPUs (Intel Xeon 6975P-C).", "r²SCAN relaxation of the perfect supercell, and band edges in the primitive cell, in our DFT code (190 atoms): 12 s on 32 vCPUs (AMD EPYC)."]}